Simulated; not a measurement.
{"formula": "La2Ni3SnGe4", "space_group": "P-4m2", "property": "plasma frequency and Fermi velocity", "method": {"name": "r²SCAN", "program": "The DFT code and BoltzTraP2 26.3.1", "known_error": "In our tests on 28 metals, its plasma frequencies missed the measured ones by 13% in the median and were mostly too high, most of all in the magnets Fe and FeSn, at 1.7 and 2.6 times the measured."}, "notes": ["BoltzTraP2 interpolated the bands from 276 irreducible k-points. The sums over the Fermi surface are at 300 K, without spin–orbit coupling. The plasma frequency is Drude's, unscreened. All electrons are taken to have one mean free path λ, which isn't calculated. Correlations that make electrons heavier are left out."], "values": {"plasma_frequency_eV": 3.7, "rms_fermi_velocity_1e5_m_per_s": 5.19, "resistivity_times_mean_free_path_1e-16_ohm_m2": 19.9, "lowest_plasma_frequency_eV": 1.99, "highest_plasma_frequency_eV": 4.31, "resistivity_times_mean_free_path_along_best_axis_1e-16_ohm_m2": 15.1, "resistivity_times_mean_free_path_along_worst_axis_1e-16_ohm_m2": 55.4}, "structure": {"cell": {"a": 4.236, "c": 10.318}, "sites": [["La", "2g", 0, 0.5, 0.2686], ["Ni", "1a", 0, 0, 0], ["Ni", "2g", 0, 0.5, 0.6127], ["Sn", "1b", 0.5, 0.5, 0], ["Ge", "1c", 0.5, 0.5, 0.5], ["Ge", "1d", 0, 0, 0.5], ["Ge", "2g", 0, 0.5, 0.8407]], "relaxed_in": "r²SCAN", "starting_structure": "a calculated one from the Alexandria database"}, "ground_state": {"method": "r²SCAN", "program": "dft", "energy_above_hull_meV_per_atom": 77, "magnetic_order": "none"}, "notes_on_the_results": {"notes": ["The plasma frequency is 4.31 eV in the ab plane and 1.99 along c, with a root mean square of 3.70. On their own k-mesh, these sums have 0.36 states per eV and atom at the Fermi level.", "The resistivity times λ is 15.1 × 10⁻¹⁶ Ω m² in the ab plane and 55.4 along c, with a harmonic mean of 19.9."]}, "run_times": {"this_property": ["r²SCAN single point with band energies (10 atoms, 256 k-points, bands at 50 k-points): 49 s on 4 vCPUs (Intel Xeon).", "r²SCAN single point with band energies, 4 runs (10 atoms, 256 k-points): from 8 s (bands at 126 k-points) to 87 s (bands at 320 k-points) on 16 vCPUs, summing to 2.8 min.", "BoltzTraP2, band interpolation and Boltzmann transport, 3 runs (10 atoms, 5 bands): from 3 s (50 irreducible k-points) to 3 s (276 irreducible k-points) on 4 vCPUs (AMD EPYC), summing to 9 s.", "Together these used 49 vCPU-minutes."]}}